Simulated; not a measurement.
{"formula": "SrPd2ZnAl", "space_group": "I-4m2", "property": "relaxed structure and formation energy", "method": {"name": "r²SCAN", "program": "dft", "known_error": "On alloys and other crystals with few anions or none in our tests, it missed measured formation enthalpies by 0.05 eV per atom and volumes by 1.5% on average. Its competing phases and elements may have used any of our builds. Put on one zero, their energies agreed within 0.13 meV per atom in nine of ten, but about one magnetic run in fifty ended in another state."}, "notes": ["A learned potential took the relaxation's first steps, and DFT finished it. No distortion of lower symmetry was looked for, except any that an order of spins or orbitals brings, so the crystal may be unstable against one.", "The hull is built from a list of measured and predicted phases of these elements, in the same method. Most of those were relaxed by a learned potential and then loosely by DFT, which in a few left the potential's cell as it was.", "In our tests the cohesive energies of 22 transition metals missed by 0.4 eV per atom on average, and a compound carries its elements' errors in proportion.", "The states at the Fermi level are averaged over about 0.1 eV.", "Our list of phases has no other structure of this formula, so none was compared."], "structure": {"cell": {"a": 4.235, "c": 11.154}, "sites": [["Sr", "2a", 0, 0, 0], ["Pd", "4e", 0, 0, 0.3754], ["Zn", "2c", 0, 0.5, 0.25], ["Al", "2d", 0, 0.5, 0.75]], "relaxed_in": "r²SCAN", "before_relaxation": {"source": "a calculated one from the Alexandria database", "space_group": "I-4m2", "cell": {"a": 4.252, "c": 11.327}, "sites": [["Sr", "2a", 0, 0, 0], ["Pd", "4e", 0, 0, 0.3769], ["Zn", "2c", 0, 0.5, 0.25], ["Al", "2d", 0, 0.5, 0.75]]}}, "values": {"formation_energy_eV_per_atom": -0.646, "energy_above_hull_meV_per_atom": 68, "cohesive_energy_eV_per_atom": 3.66, "band_gap_eV": 0.0, "states_at_fermi_level_per_eV_per_atom": 0.39, "unenhanced_sommerfeld_coefficient_mJ_per_K2_per_mol_of_atoms": 0.92, "density_g_per_cm3": 6.52, "volume_Å3_per_atom": 20.01, "magnetic_order": "none", "dimensions_of_bonding": 3, "is_polar": false, "nearest_neighbours_Å": {"Pd–Al": 2.54, "Pd–Zn": 2.54, "Sr–Pd": 3.3}, "neighbours": {"Sr": "8 Pd at 3.30 Å, 4 Zn at 3.50 Å and 4 Al at 3.50 Å", "Pd": "2 Zn at 2.54 Å, 2 Al at 2.54 Å, 1 Pd at 2.78 Å and 4 Sr at 3.30 Å", "Zn": "4 Pd at 2.54 Å, 4 Al at 2.99 Å and 4 Sr at 3.50 Å [distorted cuboctahedron]", "Al": "4 Pd at 2.54 Å, 4 Zn at 2.99 Å and 4 Sr at 3.50 Å [distorted cuboctahedron]"}, "lowest_mixture_of_other_formulas": [{"formula": "SrPdZn", "space_group": "P6_3/mmc", "share_of_atoms": 0.6, "formation_energy_eV_per_atom": -0.573, "structure_is_from": "Alexandria"}, {"formula": "PdAl", "space_group": "P2_13", "share_of_atoms": 0.4, "formation_energy_eV_per_atom": -0.926, "structure_is_from": "the Materials Project"}], "energy_above_that_mixture_meV_per_atom": 68}, "notes_on_the_results": {"notes": ["The formation energy is relative to fcc Sr (ferromagnetic in r²SCAN, unlike the real metal; the moments lower that metal by about 8 meV per Sr atom), fcc Pd (ferromagnetic in r²SCAN, unlike the real metal; the moments lower that metal by about 10 meV per Pd atom), hcp Zn and fcc Al.", "No lower state came from starting with parallel spins."]}, "run_times": {"relaxation_and_ground_state": ["The learned potential PET-MAD, first guess at the structure, which DFT may not use (5 atoms): 13 s on 4 vCPUs (AMD EPYC).", "r²SCAN single point, 5 runs (5 atoms): from 6 s (400 k-points, light settings) to 11 s (100 k-points, spin-polarised) on 4 vCPUs (AMD EPYC), summing to 47 s.", "r²SCAN relaxation (5 atoms, 400 k-points, 4 steps): 12 s on 4 vCPUs (AMD EPYC).", "r²SCAN single point with band energies (5 atoms, 512 k-points, bands at 187 k-points): 19 s on 4 vCPUs (AMD EPYC).", "Together these used 6.1 vCPU-minutes."]}}